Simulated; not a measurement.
{"formula": "Rb2ScPuO6", "space_group": "Fm-3m", "property": "refractive index and optical absorption", "method": {"name": "r²SCAN by independent particles, moved to HSE06's gap, without excitons, local fields, phonons or spin–orbit coupling", "program": "dft", "known_error": "We have no test on magnets, and in our tests on 54 other crystals with direct gaps over 1.2 eV, it missed the refractive index measured below the gap by 3% on average."}, "notes": ["In a magnet one shift for all transitions is crude, and those within an ion's own shell, which colour many such crystals, are missing. Its magnetic order, with its orbitals, has less symmetry than the given structure, and so adds to any difference between polarisations. Domains, or warmth, would average that part out. With Pu, spin–orbit coupling could lower the edge by anything from almost nothing to about 1.2 eV, and no value from this spectrum is corrected for that. If p, d or f levels of Pu form a band edge, spin–orbit coupling mixes them, which can brighten a weak or forbidden transition, though not one that parity forbids. r²SCAN misplaces the f levels of Pu, so the transitions from or to them are unreliable.", "Spin–orbit coupling, which is left out, splits a partly filled f shell, and may change the gap and this spectrum markedly.", "The onsets share the error of HSE06's gap. We have no test on such magnets, and in our tests on four magnetic dioxides of actinides HSE06 missed the measured gap by 0.3 eV on average.", "The remaining notes are on the crystal's structure and ground state.", "A partly filled 5f shell has several states in r²SCAN, and a calculation can end in one that is up to 0.1 eV per atom above the lowest, with another gap and another ranking of the magnetic orders.", "r²SCAN puts the filled 5f levels of plutonium too high and the empty ones too low, so the real gap may be much wider than r²SCAN's, as it was by 1.5 to 2 eV in our tests of three dioxides.", "With spin–orbit coupling a gap in r²SCAN is usually too narrow, so it needn't be nearer the real one than the gap without.", "r²SCAN can choose the wrong magnetic order, or give one to a crystal that really has none."], "caution": "Some of these results are doubtful; see the notes after them.", "values": {"refractive_index_at_long_wavelengths": 2.28, "electronic_permittivity": 5.2, "refractive_index_at_589_nm": 2.49, "abbe_number": 5.5, "onset_of_direct_absorption_at_1_per_μm_eV": 2.84, "onset_above_band_gap_eV": 0.03, "onset_of_direct_absorption_at_10_per_μm_eV": 2.87, "direct_absorption_at_589_nm_per_μm": 0, "efficiency_of_an_ideal_solar_cell_0.5_μm_thick_by_direct_absorption_percent": 6.5}, "structure": {"cell": {"a": 8.331}, "sites": [["Rb", "8c", 0.25, 0.25, 0.25], ["Sc", "4a", 0, 0, 0], ["Pu", "4b", 0.5, 0.5, 0.5], ["O", "24e", 0.2578, 0, 0]], "relaxed_in": "r²SCAN", "starting_structure": "a calculated one from the Alexandria database"}, "ground_state": {"method": "r²SCAN", "program": "dft", "energy_above_hull_meV_per_atom": 30, "magnetic_order": "antiferromagnetic"}, "notes_on_the_results": {"notes": ["Every transition is moved up by 0.98 eV, which makes the least direct gap 2.84 eV, as in HSE06. The band gap in HSE06 is 2.80 eV, and without phonons nothing is absorbed between the two.", "The transition across r²SCAN's least direct gap is weak: its Kane energy 2|p|²/m is 0.04 eV, as a mean over polarisations. Several states lie at each end, and the Kane energy is summed over those at one end. The first transition at that point whose mean Kane energy is 1 eV or more lies 0.35 eV higher. But absorption is strong just above that gap, so the transition across the least direct gap doesn't describe the edge.", "Up to 10 eV, the mean ε₂, smoothed by 0.1 eV, has 5 peaks, of which the lowest in energy and the most prominent are 5.9 at 3.2 eV, 5.7 at 5.7 eV, 7.5 at 7.1 eV and 3.5 at 8.2 eV.", "Sunlight (AM1.5G) offers 3.1 mA/cm² above the band gap of 2.80 eV, of which a film 500 nm thick on a mirror, with no reflection at its front, absorbs 2.8. With only the radiative loss of a perfect absorber with that gap, a film's efficiency would be 6.5%.", "The order of its spins splits polarisations that the given structure makes alike, so the spread of the onsets is unsure, and the birefringence may owe something to that order.", "The remaining notes are on the crystal's structure and ground state.", "The ground state's moments on plutonium are the spins alone, without the orbital moments that spin–orbit coupling brings. The real moments on plutonium, and their order, may be quite different, or they may vanish."]}, "run_times": {"this_property": ["HSE06 single point with band energies, 2 runs (20 atoms, 36 k-points, bands at 5 k-points, spin-polarised): 4.5 to 4.9 min each on 16 vCPUs (Intel Xeon).", "PBEsol+U single point, 2 runs (20 atoms, 16 k-points, spin-polarised): 7 to 8 s each on 4 vCPUs (AMD EPYC).", "PBEsol+U search for the lowest filling of the orbitals (20 atoms, 16 k-points, spin-polarised, light settings): 14 s on 4 vCPUs (AMD EPYC).", "r²SCAN single point with independent-particle optics, 2 runs (20 atoms, 256 k-points, spin-polarised): 53 s (1 k-point for the optics, 63 empty bands) and 14 min (96 empty bands, k·p interpolation between the k-points) on 16 vCPUs (Intel Xeon).", "Together these used 6.4 vCPU-hours."]}}